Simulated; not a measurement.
{"formula": "Sr6UO8", "space_group": "Fm-3m", "property": "refractive index and optical absorption", "method": {"name": "r²SCAN+U by independent particles, moved to HSE06's gap, without excitons, local fields, phonons or spin–orbit coupling", "program": "dft", "known_error": "We have no test on magnets, and in our tests on 54 other crystals with direct gaps over 1.2 eV, it missed the refractive index measured below the gap by 3% on average."}, "notes": ["In a magnet one shift for all transitions is crude, and those within an ion's own shell, which colour many such crystals, are missing. Its magnetic order, with its orbitals, has less symmetry than the given structure, and so adds to any difference between polarisations. Domains, or warmth, would average that part out. With uranium, spin–orbit coupling could lower the edge by anything from almost nothing to about 1.2 eV, and no value from this spectrum is corrected for that. If p, d or f levels of uranium form a band edge, spin–orbit coupling mixes them, which can brighten a weak or forbidden transition, though not one that parity forbids, and can shrink the spread between polarisations. r²SCAN+U misplaces the f levels of uranium, so the transitions from or to them are unreliable.", "Spin–orbit coupling, which is left out, splits a partly filled f shell, and may change the gap and this spectrum markedly.", "The onsets share the error of HSE06's gap. We have no test on such magnets, and in our tests on four magnetic dioxides of actinides HSE06 missed the measured gap by 0.3 eV on average.", "The remaining notes are on the crystal's structure and ground state.", "The ground state's moments on uranium are the spins alone, without the orbital moments that spin–orbit coupling brings. The real moments on uranium, and their order, may be quite different, or they may vanish.", "In our tests on UO₂, CeO₂ and CeF₃, the gap in r²SCAN+U was about 1 to 3 eV too narrow (against the measured gaps in Chen and Kaltsoyannis, J. Phys. Chem. C 126, 11426, 2022; Lukens et al., Chemical Science, 2023; and Itoh et al., Journal of Luminescence, 2009).", "With spin–orbit coupling a gap in r²SCAN+U is usually too narrow, so it needn't be nearer the real one than the gap without.", "r²SCAN+U can choose the wrong magnetic order, or give one to a crystal that really has none."], "caution": "Some of these results are doubtful; see the notes after them.", "structure": {"cell": {"a": 10.291}, "sites": [["Sr", "24d", 0, 0.25, 0.25], ["U", "4a", 0, 0, 0], ["O", "8c", 0.25, 0.25, 0.25], ["O", "24e", 0.2199, 0, 0]], "relaxed_in": "r²SCAN+U (U = 1 eV on uranium)", "starting_structure": "a calculated one from the Alexandria database"}, "values": {"refractive_index_at_long_wavelengths": 1.86, "electronic_permittivity": 3.45, "refractive_index_at_589_nm": 1.93, "abbe_number": null, "onset_of_direct_absorption_at_1_per_μm_eV": 2.31, "onset_above_band_gap_eV": 0.39, "onset_of_direct_absorption_at_10_per_μm_eV": 5.54, "direct_absorption_at_589_nm_per_μm": 0.72, "efficiency_of_an_ideal_solar_cell_0.5_μm_thick_by_direct_absorption_percent": 16.1}, "ground_state": {"method": "r²SCAN+U", "program": "dft", "energy_above_hull_meV_per_atom": 42, "magnetic_order": "ferromagnetic", "kind_of_order_is_decided_in_this_method": false}, "notes_on_the_results": {"notes": ["Every transition is moved up by 0.74 eV, which makes the least direct gap 1.92 eV, as in HSE06. That is also its band gap.", "The transition across r²SCAN+U's least direct gap, at Γ, is weak: its Kane energy 2|p|²/m is 0.17 eV, as a mean over polarisations. That is summed over the 3 transitions within about 0.03 eV of the lowest. No transition at that point up to 3.0 eV higher has a mean Kane energy of 1 eV.", "Direct absorption that is under 1 per μm, but can still matter in a thick piece, begins at the least direct gap of 1.92 eV.", "Some polarisation reaches 1 per μm at 2.08 eV, and at 2.41 eV all of them do, a spread of 0.33 eV.", "Up to 9 eV, the mean ε₂, smoothed by 0.1 eV, has peaks of 0.33 at 2.7 eV and 3.6 at 7.6 eV.", "Light of 589 nm lies above the direct gap, so the index there is the real part of a complex one, which we haven't tested and which can change fast with the wavelength. The mean index rises by 0.0157 from 656 to 486 nm, for an Abbe number of 59.2, which doesn't count, since the crystal absorbs at or near those wavelengths.", "Sunlight (AM1.5G) offers 16.5 mA/cm² above the band gap of 1.92 eV, of which a film 500 nm thick on a mirror, with no reflection at its front, absorbs 10.9. With only the radiative loss of a perfect absorber with that gap, a film's efficiency would be 16.1%.", "The order of its spins splits polarisations that the given structure makes alike, so the spread of the onsets is unsure, and the birefringence may owe something to that order.", "The remaining notes are on the crystal's structure and ground state.", "The magnetic order is undecided, since the lowest states are too close to rank with confidence. The spins lie 7.3 Å or more apart and hardly couple, so they would be paramagnetic at all but the lowest temperatures.", "The gap depends on the order: in r²SCAN+U and on the same k-points, another state, with opposed spins and no net moment, has a gap that is 0.08 eV wider.", "An order of the f orbitals strains the crystal by up to 0.3%, which is averaged out in the structure that is given."]}, "run_times": {"this_property": ["HSE06 single point with band energies, 2 runs (15 atoms, 3×3×3 k-mesh, bands at 3 k-points, spin-polarised): 2.1 to 5.7 min each on 16 vCPUs (AMD EPYC).", "PBEsol+U single point, 2 runs (15 atoms, 2×2×2 k-mesh, spin-polarised): 11 to 15 s each on 4 vCPUs (Intel Xeon).", "PBEsol+U search for the lowest filling of the orbitals (15 atoms, 2×2×2 k-mesh, spin-polarised, light settings): 1.9 min on 4 vCPUs (Intel Xeon).", "HSE06 single point with band energies, with its SCF unconverged (15 atoms, 3×3×3 k-mesh, bands at 3 k-points, spin-polarised): 65 s on 16 vCPUs (AMD EPYC).", "r²SCAN+U single point with independent-particle optics, 2 runs (15 atoms, 196 k-points, spin-polarised): 25 s (1 k-point for the optics, 63 empty bands) and 4.9 min (97 empty bands, k·p interpolation between the k-points) on 16 vCPUs (AMD EPYC).", "Together these used 3.9 vCPU-hours."]}}